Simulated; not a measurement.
{"formula": "Cs3ScS3", "space_group": "C2/m", "property": "Bader charges", "method": {"name": "r²SCAN+rVV10, with Bader's analysis of the density", "program": "our DFT code", "known_error": "In our tests on over 100 crystals, our DFT code's and VASP's mean charges of an element differed by 0.01 e in the median, and by about 0.3 e at most, in perchlorates, where our DFT code's match a calculation with all the electrons."}, "notes": ["A Bader charge is not an oxidation state: in a salt it's usually smaller, and in an alloy it also counts how the atoms share the space.", "Our own script averages the atoms' charges, and gives any maximum of the density on a bond between two like atoms of a non-metal or metalloid to those atoms.", "The remaining notes are on the crystal's structure and ground state.", "The gap in r²SCAN+rVV10 is typically 20 to 30% too narrow, by our tests."], "values": {"mean_charges_e": {"Cs": 0.79, "Sc": 1.79, "S": -1.39}, "mean_basin_volumes_Å3": {"Cs": 40.2, "Sc": 11.7, "S": 41.0}}, "structure": {"cell": {"a": 9.237, "b": 13.752, "c": 8.378, "beta": 103.4}, "sites": [["Cs", "4g", 0, 0.1769, 0], ["Cs", "4h", 0, 0.2637, 0.5], ["Cs", "4i", 0.3794, 0, 0.1437], ["Sc", "4i", 0.1651, 0, 0.6454], ["S", "4i", 0.1007, 0, 0.3397], ["S", "8j", 0.2085, 0.3583, 0.2257]], "relaxed_in": "r²SCAN+rVV10", "starting_structure": "a calculated one, made by putting other elements into a structure from the Materials Project or the Crystallography Open Database and relaxing it with the learned potential PET-OMat"}, "ground_state": {"method": "r²SCAN+rVV10", "program": "our DFT code", "energy_above_hull_meV_per_atom": 0, "magnetic_order": "none"}, "run_times": {"this_property": ["Our DFT code, r²SCAN+rVV10 single point with Bader charges (14 atoms, 84 k-points): 10 s on 16 vCPUs (AMD EPYC)."]}}